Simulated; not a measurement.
{"formula": "Na3Y3PaSe8", "space_group": "R-3m", "property": "magnetic ground state among collinear orders", "method": {"name": "r²SCAN+rVV10", "program": "dft", "known_error": "On compounds of Ce, Yb and the actinides in our tests, it told rightly whether a magnet has a net moment or is an antiferromagnet in 29 of 41, and gave moments to 30 of 43 that have no magnetic order. Its competing phases and elements may have used any of our builds. Put on one zero, their energies agreed within 0.13 meV per atom in nine of ten, but about one magnetic run in fifty ended in another state."}, "notes": ["The moments are spins alone, and a site's is that within a sphere whose radius is about 0.4 of its atom's shortest bond.", "The values with spin–orbit coupling rest on a further run, with no atom moved and the spins started along c. All the others leave it out.", "Few compounds of Pa have been made, so a missing competing phase is likelier than usual.", "A partly filled 5f shell has several states in r²SCAN, and a calculation can end in one that is up to 0.1 eV per atom above the lowest, with another gap and another ranking of the magnetic orders.", "The moments on protactinium are the spins alone, without the orbital moment, which opposes the spin and is usually as large or larger. The real moments on protactinium, and their order, may be quite different, or they may vanish.", "r²SCAN puts the filled 5f levels of protactinium too high and the empty ones too low, so the real gap may be much wider than r²SCAN's.", "With spin–orbit coupling a gap in r²SCAN+rVV10 is usually too narrow, so it needn't be nearer the real one than the gap without."], "caution": "Some of these results are doubtful; see the notes after them.", "structure": {"cell": {"a": 8.258, "c": 20.563}, "sites": [["Na", "9d", 0.5, 0, 0.5], ["Y", "9e", 0.5, 0, 0], ["Pa", "3a", 0, 0, 0], ["Se", "6c", 0, 0, 0.2556], ["Se", "18h", 0.1669, 0.8331, 0.0773]], "relaxed_in": "r²SCAN+rVV10", "starting_structure": "a calculated one from the Alexandria database"}, "values": {"magnetic_order": "antiferromagnetic", "kind_of_order_is_decided_in_this_method": false, "net_moment_μB_per_formula_unit": 0.0, "site_moments_μB": {"Pa": [0.96, -0.96]}, "with_spin_orbit": {"sizes_of_spin_moments_μB": {"Pa": 0.87}}, "without_it_on_the_same_k_points": {"sizes_of_spin_moments_μB": {"Pa": 0.96}}, "list_of_orders": [{"order": "the ground state's order (spins opposed in 2/3 of the Pa–Pa pairs at 8.26 Å and 2/3 at 8.35 Å)", "energy_meV_per_magnetic_atom": -0.6}, {"order": "spins opposed in 2/3 of the Pa–Pa pairs at 8.26 Å and 1/3 at 8.35 Å", "energy_meV_per_magnetic_atom": -0.6}, {"order": "spins opposed in none of the Pa–Pa pairs at 8.26 Å and all at 8.35 Å", "energy_meV_per_magnetic_atom": -0.1}, {"order": "parallel spins", "energy_meV_per_magnetic_atom": 0}]}, "ground_state": {"method": "r²SCAN+rVV10", "program": "dft", "energy_above_hull_meV_per_atom": 23}, "notes_on_the_results": {"notes": ["By their coarse meshes of k-points, the list's energies can be several meV off.", "The magnetic order is undecided, since the lowest states are too close to rank with confidence. One of them has a net moment of 1.0 μB per formula unit, and the values are for another. Spins are opposed in 2/3 of the Pa–Pa pairs at 8.26 Å and in 2/3 at 8.35 Å. The spins form alternating (012) layers, 5.9 Å apart. With its spins parallel, the net moment is 1.00 μB per formula unit, which counts the spin outside the spheres too. The spins lie 8.3 Å or more apart and hardly couple, so they would be paramagnetic at all but the lowest temperatures.", "This is the lowest state found from five collinear starts. The list's distances and energies, per Pa, are from rougher runs with fewer k-points, on the structure relaxed from parallel spins. With the full k-points, and relaxed only where that promised a gain, this state lies 0.6 meV per Pa below parallel spins. Relaxing this order promised next to no gain, so its structure is the one to which the parallel start relaxed. The gap depends on the order: in r²SCAN+rVV10 and on the same k-points, another state, with a net moment of 1.0 μB per formula unit, has a gap that is 0.05 eV narrower. The list leaves out the state without moments, which lies at +494.", "The ground state's band edges weren't searched for again with spin–orbit coupling, so its gap with that may be too wide."]}}